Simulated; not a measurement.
{"formula": "Ag3PtF8", "space_group": "C222", "property": "magnetic ordering temperature, exchange couplings and magnons", "method": {"name": "r²SCAN linear response, with a classical Monte Carlo", "program": "The DFT code and UppASD 6.0.2"}, "notes": ["These values belong to the calculated collinear order, which may well not be the real one, and another order would have others.", "The spins are turned slightly, with all the electrons free to relax, and the energy is mapped on E = −Σ J e·e over pairs of unit vectors, so a positive J favours parallel spins.", "The Curie–Weiss temperature is much rougher than an ordering temperature, and can have the wrong sign where couplings compete.", "A coupling's neighbours are the number of such pairs that an atom of its first site has, on average.", "An element's sites are numbered as they come in the structure.", "The values leave out spin–orbit coupling.", "The remaining notes are on the crystal's structure and ground state.", "Without a U, r²SCAN can turn an insulating oxide or halide with moments into a metal.", "r²SCAN can give a metal moments that are too large, or that the real one lacks, and can choose the wrong order."], "caution": "Some of these results are doubtful; see the notes after them.", "structure": {"cell": {"a": 5.595, "b": 10.814, "c": 6.954}, "sites": [["Ag", "2a", 0, 0, 0], ["Ag", "4k", 0.25, 0.25, 0.7601], ["Pt", "2d", 0, 0, 0.5], ["F", "4g", 0, 0.1947, 0], ["F", "4h", 0, 0.1806, 0.5], ["F", "8l", 0.2348, 0.0045, 0.7053]], "relaxed_in": "r²SCAN", "starting_structure": "a calculated one from the Alexandria database"}, "values": {"curie_temperature_K": 22, "mean_field_temperature_K": 30, "curie_weiss_temperature_K": 30, "model_keeps_the_order": true, "magnon_bandwidth_meV": 23, "mean_spins_with_what_they_induce_μB": {"Ag1": 0.96}, "chief_couplings": [{"pair": "Ag1–Ag1", "distance_Å": 5.59, "neighbours": 2, "J_meV": 1.13}, {"pair": "Ag1–Ag1", "distance_Å": 6.09, "neighbours": 4, "J_meV": 0.84}, {"pair": "Ag1–Ag1", "distance_Å": 6.95, "neighbours": 2, "J_meV": 0.58}, {"pair": "Ag1–Ag1", "distance_Å": 8.93, "neighbours": 4, "J_meV": 0.05}, {"pair": "Ag1–Ag1", "distance_Å": 9.24, "neighbours": 8, "J_meV": 0.1}, {"pair": "Ag1–Ag1", "distance_Å": 9.98, "neighbours": 4, "J_meV": 0.11}]}, "ground_state": {"method": "r²SCAN", "program": "dft", "energy_above_hull_meV_per_atom": 59, "magnetic_order": "ferromagnetic", "kind_of_order_is_decided_in_this_method": false}, "notes_on_the_results": {"notes": ["An oxide or a halide without a gap is often a false metal, whose couplings can be far from the real crystal's.", "In this calculation it is a metal. The moments on Ag2 (0.12 μB) and F1 (0.11 μB) count as induced, and not as spins. Induced moments are by Hirshfeld's partitioning. Divalent silver is like divalent copper, for which KCuF₃ came out over four times too warm, and it has hardly been tested here.", "All of one atom's couplings add up to: Ag1 +7.70 meV. The model fades them out between 12 and 24 Å, and each sum is of the faded ones, though the chief couplings are given whole.", "In the model this order is stable against every small turn, so no spiral, canting or other order lies lower. But the DFT code, with all the couplings that its k-mesh gives and none faded out, warned that the order is unstable. So it is doubtful that the order holds, though the model keeps it.", "Moments this small change their size as they turn, which the model leaves out, so the temperatures may be wrong by a factor of two or more.", "The magnons are from linear spin-wave theory without anisotropy, and the stiffness D of ħω = Dq² is 62 meV Å², the geometric mean of three principal values that run from 15 to 130. That is an exchange stiffness A of 0.11 pJ/m. But the long waves depend too much on distant couplings for that to be given as a value. The higher magnons would be broadened by the electrons' spin flips. The model holds these small moments at a fixed size, so its magnons may be far off.", "The response is on a k-mesh of 525 points, with a smearing of 0.1 eV.", "A metal's distant couplings converge slowly. In our test on 142 metals of up to 16 atoms, by the force theorem, a k-mesh 1.5 times as fine, with the couplings faded out by 36 Å, changed the mean-field temperature by a median 1%. It changed those stiffnesses and magnon speeds that we would give as values by a median 3%, and one in ten by over 14%, and it reversed the order's stability against small turns in 9 of the metals.", "The remaining notes are on the crystal's structure and ground state.", "The magnetic order is undecided, since the lowest states are too close to rank with confidence.", "The ground state's Fermi level lies about 0.3 eV below a gap of about 1.5 eV, with 1 hole between them for every 12 atoms."]}, "run_times": {"this_property": ["r²SCAN single point (12 atoms, 72 k-points, spin-polarised, light settings): 10 s on 4 vCPUs (AMD EPYC).", "r²SCAN single point with exchange couplings (12 atoms, 525 k-points, spin-polarised): 15 min on 8 vCPUs (Intel Xeon).", "UppASD, classical Heisenberg Monte Carlo temperature scan with the model's ground state and spin waves (1 spin and 137 couplings per cell, supercells of some thousands of spins): 2.9 min on 2 vCPUs (AMD EPYC).", "Together these used 2.1 vCPU-hours."]}}